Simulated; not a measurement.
{"formula": "YbFe2O4", "space_group": "R-3m", "property": "formation and cohesive energy", "units": {"formation energy": "eV per atom", "cohesive energy": "eV per atom"}, "notes": ["The measured volume is a single paper's, mostly at room temperature, and other papers' can differ from it by 1 or 2%.", "These energies are for 0 K, without zero-point motion, and without spin–orbit coupling unless their method names it.", "The starting structure is a measured one from the Crystallography Open Database, with 7 atoms in the primitive cell.", "The ground states with a U are in r²SCAN+U (U = 2.5 eV on Fe) and PBE+U (U = 3.5 eV on Fe).", "Each ground state has the lowest of a few collinear magnetic orders, which needn't be the real crystal's.", "A method without structure_from relaxed the crystal itself. Its time sums all of its runs on this crystal, with any search of magnetic orders. A method with structure_from starts from that ground state, whose runs its time leaves out, and so does one with relaxed_again_from, which then relaxes the crystal by its own method. Runs on elements and free atoms, which many crystals share, are mostly left out too. Machines differ, so like runs' times can differ severalfold. K-points are counted before symmetry."], "notes_on_several_methods": [{"methods": ["LDA", "BLYP", "PBE", "PBEsol", "revPBE", "RPBE", "optB88-vdW", "PBE+D3", "revPBE+D3", "vdW-DF-cx", "vdW-DF2", "r²SCAN", "r²SCAN+D3", "r²SCAN+D4", "r²SCAN+rVV10", "r²SCAN+rVV10, corrected for spin–orbit coupling"], "note": "The ground state's runs didn't search the filling of the open d or f shell, so a state of lower energy, perhaps with a gap, may have been missed."}, {"methods": ["r²SCAN", "r²SCAN+D3", "r²SCAN+D4", "r²SCAN+rVV10", "r²SCAN+rVV10, corrected for spin–orbit coupling", "r²SCAN+U"], "note": "r²SCAN binds trivalent Yb too weakly, by about 0.6 eV for each Yb atom beyond its usual error, and a compound of divalent Yb too weakly as well, in our tests against measurement. It also puts Yb's filled 4f levels too high, which narrows the gap of a compound of divalent Yb or closes it."}], "calculated": {"the local density approximation": [{"method": "LDA", "program": "our DFT code", "notes": ["Its PAW files were made for PBE, and in tests two programs' LDA formation energies typically differed by 0.01 eV per atom, and by 0.02 in oxides."], "values": {"formation energy": -2.027}, "volume_above_measured_percent": -7.7, "magnetic_order": "ferrimagnetic, undecided", "vCPU_hours": 23, "longest_run": "Our DFT code, LDA single point (14 atoms, 630 k-points, spin-polarised): 17 min on 16 vCPUs (AMD EPYC)"}], "GGAs": [{"method": "BLYP", "program": "our DFT code", "values": {"formation energy": -1.987}, "volume_above_measured_percent": 4.4, "magnetic_order": "ferrimagnetic", "vCPU_hours": 53, "longest_run": "Our DFT code, BLYP single point with band energies (14 atoms, 588 k-points, bands at 341 k-points, spin-polarised): 99 min on 16 vCPUs (AMD EPYC)"}, {"method": "PBE", "program": "our DFT code", "values": {"formation energy": -1.837}, "volume_above_measured_percent": 1.1, "magnetic_order": "ferrimagnetic", "vCPU_hours": 19, "longest_run": "Our DFT code, PBE relaxation (14 atoms, 225 k-points, spin-polarised, 7 steps): 11 min on 16 vCPUs (AMD EPYC)"}, {"method": "PBEsol", "program": "our DFT code", "values": {"formation energy": -1.867}, "volume_above_measured_percent": -3.4, "magnetic_order": "ferrimagnetic, undecided", "vCPU_hours": 21, "longest_run": "Our DFT code, PBEsol relaxation (14 atoms, 240 k-points, spin-polarised, 12 steps): 17 min on 16 vCPUs (AMD EPYC)", "notes_on_the_results": {"notes": ["Its formation energy is from fcc Yb (space group Fm-3m), hcp Fe (space group P6_3/mmc, antiferromagnetic in PBEsol, unlike the real metal; PBEsol puts this form 37 meV per atom lower than bcc Fe) and O₂ molecules."]}}, {"method": "revPBE", "program": "our DFT code", "values": {"formation energy": -1.72}, "volume_above_measured_percent": 3.7, "magnetic_order": "ferrimagnetic", "vCPU_hours": 15, "longest_run": "Our DFT code, revPBE relaxation (14 atoms, 225 k-points, spin-polarised, 7 steps): 9.7 min on 16 vCPUs (AMD EPYC)"}, {"method": "RPBE", "program": "our DFT code", "values": {"formation energy": -1.718}, "volume_above_measured_percent": 4.6, "magnetic_order": "ferrimagnetic", "vCPU_hours": 9.3, "longest_run": "Our DFT code, RPBE single point, with its SCF unconverged (14 atoms, 128 k-points, spin-polarised, light settings): 9.0 min on 4 vCPUs (Intel Xeon)"}], "GGAs with dispersion forces": [{"method": "optB88-vdW", "program": "VASP 6.6.1", "values": {"formation energy": -2.084}, "volume_above_measured_percent": 0.0, "magnetic_order": "antiferromagnetic"}, {"method": "PBE+D3", "program": "our DFT code", "caution": "Some of these results are doubtful; see the notes after them.", "values": {"formation energy": -1.871}, "volume_above_measured_percent": -0.7, "magnetic_order": "ferrimagnetic", "vCPU_hours": 21, "longest_run": "Our DFT code, PBE+D3 single point, with its SCF unconverged (14 atoms, 196 k-points, spin-polarised, light settings): 12 min on 4 vCPUs (Intel Xeon)", "notes_on_the_results": {"notes": ["D3's coefficients change steeply with this crystal's size, which may have given it a false cell, energy, modulus or magnetic order."]}}, {"method": "revPBE+D3", "program": "our DFT code", "caution": "Some of these results are doubtful; see the notes after them.", "values": {"formation energy": -1.79}, "volume_above_measured_percent": 0.1, "magnetic_order": "ferrimagnetic", "vCPU_hours": 36, "longest_run": "Our DFT code, revPBE+D3 relaxation (14 atoms, 588 k-points, spin-polarised, 9 steps): 36 min on 32 vCPUs (AMD EPYC)", "notes_on_the_results": {"notes": ["D3's coefficients change steeply with this crystal's size, which may have given it a false cell, energy, modulus or magnetic order."]}}, {"method": "vdW-DF-cx", "program": "VASP 6.6.1", "values": {"formation energy": -1.932}, "volume_above_measured_percent": -1.2, "magnetic_order": "antiferromagnetic"}, {"method": "vdW-DF2", "program": "VASP 6.6.1", "values": {"formation energy": -2.164}, "volume_above_measured_percent": 8.3, "magnetic_order": "antiferromagnetic"}], "meta-GGAs": [{"method": "r²SCAN", "program": "our DFT code", "values": {"formation energy": -2.24, "cohesive energy": 5.49}, "volume_above_measured_percent": -1.2, "magnetic_order": "ferrimagnetic, undecided", "vCPU_hours": 59, "longest_run": "Our DFT code, r²SCAN relaxation (14 atoms, 240 k-points, spin-polarised, 8 steps): 22 min on 16 vCPUs (AMD EPYC)"}, {"method": "r²SCAN+D3", "program": "our DFT code", "values": {"formation energy": -2.262}, "volume_above_measured_percent": -2.0, "magnetic_order": "antiferromagnetic, undecided", "vCPU_hours": 44, "longest_run": "Our DFT code, r²SCAN+D3 relaxation (14 atoms, 240 k-points, spin-polarised, 7 steps): 26 min on 16 vCPUs (AMD EPYC)"}, {"method": "r²SCAN+D4", "program": "our DFT code", "values": {"formation energy": -2.295}, "volume_above_measured_percent": -2.0, "magnetic_order": "antiferromagnetic, undecided", "vCPU_hours": 36, "longest_run": "Our DFT code, r²SCAN+D4 relaxation (14 atoms, 588 k-points, spin-polarised, 2 steps): 14 min on 32 vCPUs (Intel Xeon)"}, {"method": "r²SCAN+rVV10", "program": "our DFT code", "values": {"formation energy": -2.285, "cohesive energy": 5.64}, "volume_above_measured_percent": -2.2, "magnetic_order": "ferrimagnetic, undecided", "vCPU_hours": 107, "longest_run": "Our DFT code, r²SCAN+rVV10 relaxation (14 atoms, 540 k-points, spin-polarised, 6 steps): 41 min on 32 vCPUs (AMD EPYC)"}, {"method": "r²SCAN+rVV10, corrected for spin–orbit coupling", "program": "our DFT code", "structure_from": "r²SCAN+rVV10", "spin_orbit_shift_from": {"formation energy": "r²SCAN+rVV10+SOC in our DFT code"}, "values": {"formation energy": -2.298}, "vCPU_hours": 2.1, "longest_run": "Our DFT code, r²SCAN+rVV10+SOC single point with density of states (14 atoms, 120 k-points, 960-point k-mesh for the density of states): 7.8 min on 16 vCPUs (AMD EPYC)"}], "functionals with a Hubbard U": [{"method": "PBE+U", "program": "our DFT code", "is_fitted_to_such_measurements": true, "notes": ["PBE binds trivalent Yb too weakly, by about 1 eV for each Yb atom beyond its usual error, in our tests against measurement. It also puts Yb's filled 4f levels too high, which narrows the gap of a compound of divalent Yb or closes it.", "The reference energies of O₂, F₂, Cl₂ and each metal with a U, and most values of U, were fitted to measured formation enthalpies, which may have included this crystal's."], "values": {"formation energy": -2.206}, "volume_above_measured_percent": 3.7, "magnetic_order": "ferrimagnetic, undecided", "vCPU_hours": 122, "longest_run": "Our DFT code, PBE+U relaxation (14 atoms, 216 k-points, spin-polarised, 18 steps): 66 min on 16 vCPUs (AMD EPYC)", "notes_on_the_results": {"notes": ["Its relaxed structure has space group Cm, to within 0.1 Å."]}}, {"method": "r²SCAN+U", "program": "our DFT code", "is_fitted_to_such_measurements": true, "notes": ["The reference energies of O₂, F₂, Cl₂ and each metal with a U, and most values of U, were fitted to measured formation enthalpies, which may have included this crystal's."], "values": {"formation energy": -2.289}, "volume_above_measured_percent": 0.9, "magnetic_order": "ferrimagnetic", "vCPU_hours": 110, "longest_run": "Our DFT code, r²SCAN+U relaxation (14 atoms, 216 k-points, spin-polarised, 10 steps): 54 min on 16 vCPUs (Intel Xeon)", "notes_on_the_results": {"notes": ["Its relaxed structure has space group C2/m."]}}], "hybrid functionals": [{"method": "HSE06+D3", "program": "our DFT code", "caution": "Some of these results are doubtful; see the notes after them.", "values": {"formation energy": -2.33}, "volume_above_measured_percent": -2.1, "magnetic_order": "ferrimagnetic, undecided", "vCPU_hours": 439, "longest_run": "Our DFT code, HSE06+D3 relaxation (14 atoms, 98 k-points, spin-polarised, 10 steps): 3.6 h on 16 vCPUs (Intel Xeon)", "notes_on_the_results": {"notes": ["Its relaxed structure has space group P2/m.", "D3's coefficients change steeply with this crystal's size, which may have given it a false cell, energy, modulus or magnetic order."]}}]}, "without_a_value": [{"methods": ["HSE06 in our DFT code", "HSEsol in our DFT code", "PBE0 in our DFT code", "r²SCANh in our DFT code", "AM05 in VASP", "BEEF-vdW in VASP", "rev-vdW-DF2 in VASP", "optB86b-vdW in VASP", "vdW-DF3-opt2 in VASP", "rVV10 in VASP", "revTPSS in VASP"], "why": "It gave no result. The electrons did not reach self-consistency."}, {"methods": ["LAK in VASP", "r²SCAN in VASP", "MS2 in VASP"], "why": "It gave no result. It was stopped before it finished."}, {"methods": ["SCAN in VASP"], "why": "Our set-up doesn't run it."}, {"methods": ["OFR2 in VASP"], "why": "Our set-up doesn't run it."}]}